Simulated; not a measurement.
{"film": "amorphous ZrSiO₄", "gas": "N₂", "method": "Plane-wave PAW DFT in VASP 6.6.1, at Γ, in fixed periodic cells with one neutral molecule or atom of the gas. The learned potential PET-MAD-S 1.6, with D3, proposed the sites and paths, and chose the optimiser's steps. Any structure here was then relaxed on r²SCAN+rVV10's own forces, with a cutoff of 400 eV and VASP's standard PAW datasets for most non-metals. Those settings also gave the vibrations, and leave multiple bonds such as N₂'s about 1% too long. Energies are single points at those structures, with more accurate datasets and a cutoff of 600 eV, in r²SCAN+rVV10, rev-vdW-DF2, PBE0-D3(BJ) and r²SCAN. The last lacks long-range dispersion, and any of them may prefer another site or path than the first's. Spin is assumed to be absent. Energies have no zero-point or thermal term, unless they say so.", "cells": "The film is modelled by 6 periodic cells, with no surface, which were chosen from 8 for a low energy, a wide gap and few dangling bonds. First the learned potential PET-MAD-S 1.6 quenched them from the melt at a median of about 70 K/ps, with springs to keep hot anions from pairing. r²SCAN, in an earlier build of our DFT code, then aged each by keeping whichever of over 100 local disturbances lowered it, and r²SCAN+rVV10 relaxed it to zero stress. This case tried 5 of them, with their atoms relaxed again in VASP.", "check_against_measurements": "This case has no verdict of its own. r²SCAN+rVV10's medians, with zero-point energy, were compared with measurements by marks that were set beforehand. For He, Ne, H₂, O₂, Ar and N₂ in plain, melt-quenched amorphous SiO₂ they're 0.07 eV from silica glass's heats of solution on average, and five bind too strongly. That passes the mark of 0.1 eV, but is 64% of their mean size, so it shows little more than that they're small. SiO₂ of ordinary density that was built by bond switching does the same.", "known_errors": "These are in r²SCAN+rVV10, with percentages of the values' mean size. A case's cells scatter by 0.12 eV (33%) on average, as a standard deviation, so a median of five is itself rough. In cells of 22 films, nearly all of light elements, eight k-points, relaxing at the final settings, or single points in a second code (our DFT code) each moved the value by at most 0.006 eV (under 2%) on average, as did eight copies of the cell with one molecule, in the learned potential. A harder search from another seed found a site more than 0.05 eV lower in 1 of 30 cells, by 0.38 eV (57% of that one).", "film_alone": {"atoms_in_a_cell": {"O": 72, "Si": 18, "Zr": 18}, "density_g_per_cm3": 3.84, "median_gap_at_Γ_eV": {"r²SCAN+rVV10": 4.34, "rev-vdW-DF2": 3.85, "PBE0-D3(BJ)": 6.26, "r²SCAN": 4.35}}, "definitions": "A cell's energy of solution is that of moving one molecule or atom from the vacuum to the lowest site found in that cell, and is negative where it binds. The gas has to stay whole, with no new covalent bond, though it may bind to a metal's ion, and H₂O, NH₃, HF and H₂ to any cation. The potential relaxed it from dozens of starts in each cell, and r²SCAN+rVV10 from the lowest few of those. A real film also has rare sites that cells so small lack, which could hold the first of a gas more tightly. The gas's vibrations are harmonic, with the film held. One whose force constant is negative or under 0.05 eV/Å² is listed as soft, and is raised to that wherever it's used. The film's strain energy is that of its atoms as they stand, with the gas taken away, minus the relaxed film's. Two of the film's atoms count as bonded up to 0.33 Å beyond their covalent radii's sum, but not a metal to a metal, Si or Ge, nor two cations that only share an edge. A bond is listed as broken or made only if their distance also changes by more than 0.5 Å.", "cells_with_a_value": 5, "free_gas_in_r²SCAN+rVV10": {"bonds_Å": [1.111], "wavenumbers_per_cm": [2500]}, "median_energy_of_solution_eV": {"r²SCAN+rVV10": 0.18, "rev-vdW-DF2": 0.3, "PBE0-D3(BJ)": 0.2, "r²SCAN": 0.5}, "methods_with_dispersion_agree": {"on_the_sign": true, "spread_eV": 0.12, "as_a_percent_of_r²SCAN+rVV10's": 67}, "r²SCAN+rVV10's_median_with_the_gas's_zero-point_energy_eV": 0.23, "by_cell": {"cell 1": {"energy_above_the_free_gas_eV": {"r²SCAN+rVV10": 0.18, "rev-vdW-DF2": 0.3, "PBE0-D3(BJ)": 0.2, "r²SCAN": 0.5}, "r²SCAN+rVV10": {"zero-point_energy_above_the_free_gas's_eV": 0.05, "gas's_wavenumbers_per_cm": [100, 130, 160, 220, 250, 2490], "gas's_bonds_Å": [1.112], "nearest_contacts_Å": "N···O 2.62, N···O 2.63, N···O 2.64, N···O 2.79, N···O 2.87, N···O 2.95", "gas's_Bader_charge": -0.03, "from_its_centre_to_the_untouched_film's_nearest_atom_Å": 2.47, "film's_largest_move_Å": "O 0.22", "film's_strain_energy_eV": 0.13, "film's_bonds_changed": "none", "gas's_atoms_from_its_centre_Å": "N 0.41 0.37 0.04; N -0.41 -0.37 -0.04", "film's_atoms_within_4_Å_of_that_centre": "O -1.96 1.53 0.91; O 0.84 -1.88 -1.78; O 1.67 1.07 -2.18; O 1.94 -0.53 2.19; O -0.10 1.14 2.75; Si 0.65 -0.27 3.13; O -3.03 0.15 -1.29; Si -1.51 1.80 2.41; O -0.42 -1.48 3.02; O 0.40 -3.37 0.28; Si 1.51 -3.02 -0.86; Si 2.93 1.50 -1.34; O -2.22 -2.70 0.65; O 3.57 0.45 -0.27; O 2.59 2.73 -0.27; O -0.14 0.01 -3.78; O 0.37 3.72 0.85; Zr -3.14 2.12 -0.57; O 2.79 -2.69 0.16; Si 1.01 1.08 -3.65; Zr -3.76 -1.27 0.11; Si -1.15 -3.82 0.19; Zr 3.64 -1.02 1.29"}}, "cell 2": {"energy_above_the_free_gas_eV": {"r²SCAN+rVV10": -0.19, "rev-vdW-DF2": -0.09, "PBE0-D3(BJ)": -0.17, "r²SCAN": 0.09}, "r²SCAN+rVV10": {"zero-point_energy_above_the_free_gas's_eV": 0.04, "gas's_wavenumbers_per_cm": ["soft", 70, 110, 180, 190, 2490], "gas's_bonds_Å": [1.112], "nearest_contacts_Å": "N···O 2.65, N···O 2.86, N···O 3.03, N···Si 3.07, N···O 3.08, N···O 3.17", "gas's_Bader_charge": -0.01, "from_its_centre_to_the_untouched_film's_nearest_atom_Å": 2.61, "film's_largest_move_Å": "O 0.21", "film's_strain_energy_eV": 0.06, "film's_bonds_changed": "none", "gas's_atoms_from_its_centre_Å": "N 0.18 0.33 0.41; N -0.18 -0.33 -0.41", "film's_atoms_within_4_Å_of_that_centre": "O -1.23 1.51 -2.01; O 2.28 -1.58 0.75; O 0.07 -2.34 1.95; Si 1.54 -1.78 2.19; O -2.29 1.13 1.98; O 1.31 2.51 -1.89; Si -0.06 2.42 -2.67; O -0.29 3.28 1.46; O 1.58 -0.51 3.21; Zr -1.62 0.02 -3.27; O -2.97 -1.61 1.65; Si -2.82 -0.27 2.57; Si 2.63 -2.79 -0.24; O 3.74 -0.01 -1.00; O -2.87 -1.17 -2.34"}}, "cell 3": {"energy_above_the_free_gas_eV": {"r²SCAN+rVV10": 0.26, "rev-vdW-DF2": 0.42, "PBE0-D3(BJ)": 0.29, "r²SCAN": 0.59}, "r²SCAN+rVV10": {"zero-point_energy_above_the_free_gas's_eV": 0.07, "gas's_wavenumbers_per_cm": [140, 190, 220, 280, 290, 2500], "gas's_bonds_Å": [1.11], "nearest_contacts_Å": "N···O 2.49, N···Zr 2.51, N···O 2.59, N···O 2.66, N···O 2.67, N···O 2.76", "gas's_Bader_charge": -0.06, "from_its_centre_to_the_untouched_film's_nearest_atom_Å": 2.25, "film's_largest_move_Å": "O 0.26", "film's_strain_energy_eV": 0.23, "film's_bonds_changed": "none", "gas's_atoms_from_its_centre_Å": "N -0.09 -0.51 0.20; N 0.09 0.51 -0.20", "film's_atoms_within_4_Å_of_that_centre": "O -0.07 -0.55 -2.44; O 1.33 0.12 2.37; O 0.08 2.53 1.42; O -1.78 -2.14 -1.07; Zr -0.84 -2.88 0.52; O 2.89 0.93 -0.40; O -2.27 2.02 0.43; O -1.45 -1.83 2.20; O -2.23 1.08 -2.09; O 0.93 -2.71 1.67; Si -0.99 3.17 0.42; Si -1.34 0.20 -3.10; Zr 0.33 -1.41 3.24; O 1.46 2.13 -2.47; Zr -0.26 -2.49 -2.61; O -0.58 3.40 -1.12; Si 2.57 2.28 -1.29; Zr 3.30 0.32 1.66; Si -3.12 1.87 -1.00; O 0.35 -3.64 -1.02; Zr 0.88 2.12 3.20"}}, "cell 4": {"energy_above_the_free_gas_eV": {"r²SCAN+rVV10": -0.25, "rev-vdW-DF2": -0.18, "PBE0-D3(BJ)": -0.08, "r²SCAN": 0.09}, "r²SCAN+rVV10": {"zero-point_energy_above_the_free_gas's_eV": 0.06, "gas's_wavenumbers_per_cm": [110, 160, 180, 220, 280, 2500], "gas's_bonds_Å": [1.11], "nearest_contacts_Å": "N···Zr 2.51, N···O 2.64, N···O 2.79, N···O 2.80, N···O 2.87, N···O 2.89", "gas's_Bader_charge": -0.02, "from_its_centre_to_the_untouched_film's_nearest_atom_Å": 2.71, "film's_largest_move_Å": "Zr 0.72", "film's_strain_energy_eV": 0.23, "part_of_that_which_stays_once_the_film_is_relaxed_without_the_gas_eV": 0.05, "film's_bonds_changed": {"broken": {"Zr–O": 3}, "made": {"Zr–O": 3}}, "gas's_atoms_from_its_centre_Å": "N 0.45 -0.25 -0.20; N -0.45 0.25 0.20", "film's_atoms_within_4_Å_of_that_centre": "O -1.12 -1.38 -2.42; O -0.75 1.33 2.59; Zr -2.33 1.37 1.44; O 1.38 -2.52 1.11; O 1.19 -0.25 -2.98; O -2.45 2.03 -0.59; O 3.18 0.30 0.68; O -3.27 -0.28 0.58; O 0.24 3.37 0.34; O 0.08 2.44 -2.41; O 2.59 2.04 -1.28; Zr 3.16 -1.66 0.77; Si -0.25 -0.71 -3.60; O 3.21 -1.45 -1.41; Zr -1.11 3.54 -1.11; O -0.99 -3.33 1.77; Si 2.54 -1.13 -2.84"}}, "cell 5": {"energy_above_the_free_gas_eV": {"r²SCAN+rVV10": 0.22, "rev-vdW-DF2": 0.41, "PBE0-D3(BJ)": 0.23, "r²SCAN": 0.51}, "r²SCAN+rVV10": {"zero-point_energy_above_the_free_gas's_eV": 0.06, "gas's_wavenumbers_per_cm": [100, 110, 160, 260, 310, 2470], "gas's_bonds_Å": [1.113], "nearest_contacts_Å": "N···O 2.52, N···O 2.61, N···O 2.62, N···Zr 2.68, N···O 2.83, N···O 2.85", "gas's_Bader_charge": -0.04, "from_its_centre_to_the_untouched_film's_nearest_atom_Å": 2.44, "film's_largest_move_Å": "O 0.49", "film's_strain_energy_eV": 0.26, "film's_bonds_changed": {"broken": {"Zr–O": 1}}, "gas's_atoms_from_its_centre_Å": "N -0.28 0.48 0.05; N 0.28 -0.48 -0.05", "film's_atoms_within_4_Å_of_that_centre": "O 1.32 -0.10 -2.31; O -1.94 0.28 2.06; Si 2.15 1.13 -1.72; O 1.77 -1.64 1.76; O 1.18 2.39 -1.44; O -3.00 -0.27 -0.34; O 2.97 0.49 -0.43; Si -2.83 -0.79 1.20; Zr 2.65 -1.74 -0.01; O -2.00 -2.17 1.20; Si -0.95 1.18 2.93; O -0.76 -2.00 -2.60; O 0.54 0.61 3.28; O 1.57 -2.99 -1.25; O -0.83 2.68 2.33; O -2.60 2.88 -0.57"}}}, "run_times": ["r²SCAN+rVV10 relaxation and vibrations of the free gas, in VASP (2 atoms): 443 s on 16 vCPUs (Intel Xeon).", "single points in r²SCAN+rVV10, then rev-vdW-DF2, then r²SCAN, then PBE0-D3(BJ), in VASP, 16 runs (2 to 110 atoms): 156 to 3,553 s each on 16 vCPUs (AMD EPYC, Intel Xeon).", "r²SCAN+rVV10 relaxation of the film alone, in VASP, 12 runs (108 atoms): 250 to 1,073 s each on 16 vCPUs (AMD EPYC, Intel Xeon).", "the search for sites and paths with the learned potential PET-MAD-S 1.6, 5 runs (110 atoms): 2,539 to 6,148 s each on 16 vCPUs (AMD EPYC, Intel Xeon).", "r²SCAN+rVV10 relaxation of the gas at a site, in VASP, 13 runs (110 atoms): 192 to 586 s each on 16 vCPUs (AMD EPYC, Intel Xeon).", "r²SCAN+rVV10 search for the saddle at a top, in VASP, 22 runs (110 atoms): 512 to 4,071 s each on 16 vCPUs (AMD EPYC, Intel Xeon).", "r²SCAN+rVV10 relaxations from both sides of the highest top, in VASP, 5 runs (110 atoms): 1,282 to 4,539 s each on 16 vCPUs (AMD EPYC, Intel Xeon).", "single points in r²SCAN+rVV10, in VASP, 10 runs (108 atoms): 277 to 525 s each on 16 vCPUs (AMD EPYC, Intel Xeon).", "r²SCAN+rVV10 vibrations of the gas in the held film, in VASP, 10 runs (110 atoms): 894 to 2,043 s each on 16 vCPUs (AMD EPYC, Intel Xeon)."]}